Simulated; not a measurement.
{"formula": "SrMg3GeN4", "space_group": "I4_1/a", "property": "refractive index and optical absorption", "method": {"name": "r²SCAN by independent particles, moved to HSE06's gap, without excitons, local fields, phonons or spin–orbit coupling", "program": "dft", "known_error": "In our tests on 54 crystals with direct gaps over 1.2 eV, it missed the refractive index measured below the gap by 3% on average, while Abbe numbers were about a quarter too high, and absorption near the edge was often only half the measured."}, "notes": ["The onsets share the error of HSE06's gap. In our tests on 150 semiconductors to which it gave 1 to 4 eV, HSE06 missed the measured gap by 0.3 eV on average, and was up to about 1 eV too narrow in ionic ones.", "The remaining notes are on the crystal's structure and ground state.", "The gap in r²SCAN is typically 20 to 30% too narrow, by our tests."], "values": {"refractive_index_at_long_wavelengths": 2.16, "electronic_permittivity": 4.69, "refractive_index_at_589_nm": 2.25, "refractive_index_at_589_nm_by_polarisation": {"across c": 2.26, "along c": 2.21}, "birefringence_at_long_wavelengths": 0.039, "birefringence_at_589_nm": 0.05, "abbe_number": 19, "onset_of_direct_absorption_at_1_per_μm_eV": 3.56, "onset_above_band_gap_eV": 0.14, "onset_of_direct_absorption_at_10_per_μm_eV": 4.44, "direct_absorption_at_589_nm_per_μm": 0, "efficiency_of_an_ideal_solar_cell_0.5_μm_thick_by_direct_absorption_percent": 1.0}, "structure": {"origin_choice": 2, "cell": {"a": 11.748, "c": 13.62}, "sites": [["Sr", "16f", 0.2417, 0.0061, 0.3192], ["Mg", "16f", 0.0108, 0.3975, 0.8177], ["Mg", "16f", 0.0225, 0.4096, 0.5605], ["Mg", "16f", 0.0257, 0.4066, 0.0625], ["Ge", "16f", 0.0314, 0.4221, 0.3083], ["N", "16f", 0.056, 0.091, 0.4238], ["N", "16f", 0.0615, 0.0777, 0.1955], ["N", "16f", 0.0793, 0.0771, 0.6856], ["N", "16f", 0.087, 0.0839, 0.945]], "relaxed_in": "r²SCAN", "starting_structure": "a guess, made by putting other elements into another crystal's structure, and relaxing or resizing it with learned potentials"}, "ground_state": {"method": "r²SCAN", "program": "dft", "energy_above_hull_meV_per_atom": 0, "magnetic_order": "none"}, "notes_on_the_results": {"notes": ["Every transition is moved up by 0.63 eV, which makes the least direct gap 3.53 eV, as in HSE06. The band gap in HSE06 is 3.42 eV, and without phonons nothing is absorbed between the two.", "The transition across r²SCAN's least direct gap, at Γ, is allowed: its Kane energy 2|p|²/m is 6.17 eV, as a mean over polarisations (9.3 across c and 0.00 along c). That is summed over the 2 transitions within about 0.03 eV of the lowest. Another strong transition lies only 0.09 eV higher, and isn't counted.", "Some polarisation reaches 1 per μm at 3.54 eV, and at 3.64 eV all of them do, a spread of 0.09 eV. By axis, it is first reached at 3.54 eV across c and 3.64 eV along c.", "Up to 11 eV, the mean ε₂, smoothed by 0.1 eV, has peaks of 5.7 at 6.0 eV and 5.3 at 7.6 eV."]}, "run_times": {"this_property": ["HSE06 single point with band energies (72 atoms, 2×2×2 k-mesh, bands at 2 k-points): 62 s on 32 vCPUs (Intel Xeon).", "r²SCAN single point with independent-particle optics (72 atoms, 16 k-points, 541 bands, k·p interpolation between the k-points): 5.7 min on 16 vCPUs (Intel Xeon).", "r²SCAN single point with independent-particle optics (72 atoms, 16 k-points, 1 k-point for the optics, 149 empty bands): 50 s on 16 vCPUs (Intel Xeon).", "Together these used 2.3 vCPU-hours."]}}